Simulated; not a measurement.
{"formula": "Co7Ga", "space_group": "Fm-3m", "property": "relaxed structure and formation energy", "method": {"name": "r²SCAN", "program": "dft", "known_error": "On magnetic metals in our tests, it missed measured formation enthalpies by 0.08 eV per atom and volumes by 2% on average. Its competing phases and elements may have used one too. Put on one zero, their energies agreed within 0.13 meV per atom in nine of ten, but about one magnetic run in fifty ended in another state."}, "notes": ["A learned potential took the relaxation's first steps, and DFT finished it. No distortion of lower symmetry was looked for, except any that an order of spins or orbitals brings, so the crystal may be unstable against one.", "The hull is built from a list of measured and predicted phases of these elements, in the same method. Most of those were relaxed by a learned potential and then loosely by DFT, which in a few left the potential's cell as it was.", "In our tests the cohesive energies of 22 transition metals missed by 0.4 eV per atom on average, and a compound carries its elements' errors in proportion.", "The states at the Fermi level are averaged over about 0.1 eV.", "A label such as Co1 counts that element's sites, in the structure's order.", "The formation energy is relative to ferromagnetic fcc Co (lower in r²SCAN than its usual form) and α-Ga.", "Our list of phases has no other structure of this formula, so none was compared.", "r²SCAN puts the magnetic metals Cr, Fe and Co too low in energy beside many of their compounds, so one that has been made can seem unstable, most of all where that element is among its competing phases. In our tests, the formation energies of CoSb, Co₂P, Zr₂Co, HfCo₂, FeGe, FeSi and Cr₃Si lay about 0.1 to 0.2 eV per atom above measured ones, but those of Pt's alloys with Cr or Fe (CrPt₃, FePt, FePt₃ and Fe₃Pt) lay about as far below.", "r²SCAN can give a metal moments that are too large, or that the real one lacks, and can choose the wrong order."], "structure": {"cell": {"a": 7.099}, "sites": [["Co", "4a", 0, 0, 0], ["Co", "24d", 0, 0.25, 0.25], ["Ga", "4b", 0.5, 0.5, 0.5]], "relaxed_in": "r²SCAN", "before_relaxation": {"source": "a guess, made by putting other elements into a known structure and scaling its cell", "space_group": "Fm-3m", "cell": {"a": 7.139}, "sites": [["Co", "4a", 0, 0, 0], ["Co", "24d", 0, 0.25, 0.25], ["Ga", "4b", 0.5, 0.5, 0.5]]}}, "values": {"formation_energy_eV_per_atom": 0.002, "energy_above_hull_meV_per_atom": 50, "cohesive_energy_eV_per_atom": 4.49, "band_gap_eV": 0.0, "states_at_fermi_level_per_eV_per_atom": 0.78, "unenhanced_sommerfeld_coefficient_mJ_per_K2_per_mol_of_atoms": 1.84, "density_g_per_cm3": 8.96, "volume_Å3_per_atom": 11.18, "magnetic_order": "ferromagnetic", "kind_of_order_is_decided_in_this_method": true, "net_moment_μB_per_formula_unit": 11.94, "dimensions_of_bonding": 3, "is_polar": false, "nearest_neighbours_Å": {"Co–Co": 2.51, "Co–Ga": 2.51}, "neighbours": {"Co1": "12 Co at 2.51 Å [cuboctahedron]", "Co2": "10 Co at 2.51 Å and 2 Ga at 2.51 Å [cuboctahedron]", "Ga": "12 Co at 2.51 Å [cuboctahedron]"}, "lowest_mixture_of_other_formulas": [{"formula": "Co", "share_of_atoms": 0.75}, {"formula": "CoGa", "space_group": "Pm-3m", "share_of_atoms": 0.25, "formation_energy_eV_per_atom": -0.189, "structure_is_from": "the Materials Project"}], "energy_above_that_mixture_meV_per_atom": 50}, "run_times": {"relaxation_and_ground_state": ["The learned potential PET-OMat, first guess at the structure, which DFT may not use (8 atoms): 9 s on 4 vCPUs (Intel Xeon).", "r²SCAN single point, 10 runs: from 4 s (8 atoms, 8×8×8 k-mesh, light settings) to 40 s (16 atoms, 256 k-points, spin-polarised, light settings) on 4 vCPUs (AMD EPYC), summing to 2.1 min.", "r²SCAN single point, 4 runs (16 atoms, spin-polarised): from 12 s (256 k-points, light settings) to 19 s (500 k-points) on 16 vCPUs (AMD EPYC), summing to 61 s.", "r²SCAN relaxation (8 atoms, 432 k-points, spin-polarised, 5 steps): 18 s on 4 vCPUs (AMD EPYC).", "r²SCAN relaxation, 3 runs (spin-polarised): from 16 s (8 atoms, 432 k-points, 8 steps) to 24 s (16 atoms, 256 k-points, 7 steps) on 16 vCPUs (AMD EPYC), summing to 60 s.", "r²SCAN single point with band energies (8 atoms, 1,024 k-points, bands at 96 k-points, spin-polarised): 19 s on 4 vCPUs (AMD EPYC).", "Together these used 44 vCPU-minutes."]}}